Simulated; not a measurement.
{"title": "The resistivity that dilute Ar adds to Nb", "method": "Plane-wave PAW DFT in our DFT code, at 570 eV with a Fermi–Dirac smearing of 0.1 eV. In a small cell of 64 sites, r²SCAN relaxed each defect from one or more shaken starts with no symmetry, and the lowest end was searched for lower electronic and magnetic states in each functional but LAK, which is run without spin, and only where r²SCAN finds no moment. A moment that gains under 0.01 eV is dropped. That form, and up to two within 0.2 eV of it, were then relaxed with their symmetry held in a large cell of 216 sites at the crystal's own lattice, which chose between them. The resistivity is that of a lone defect in the infinite metal, to all orders in the large cell's self-consistent potential (on 3×3×3 k-points), and is averaged over its equivalent sites and orientations. One at.% is one defect for each 100 of the crystal's atoms. PBEsol, RPBE and LAK take the same structure, scaled to their own volume of the crystal. It's the cold, dilute limit, with no phonons, clusters or Kondo effect, and with no spin–orbit coupling unless that is named.", "our tests": "In our r²SCAN tests on about ten symmetric defects in six good metals, a denser mesh or a smearing of 0.04 eV changed the resistivity by at most 2%, and a cell of half the size by at most 4% (or 5% for one very weak scatterer). On 28 impurities' places, about twice as many fresh starts of the same kinds found nothing lower by more than about 0.01 eV, but other kinds of start often did. The functionals' spread is no bound on the error. Where H, B, C, N, O, F, P, S, Cl or Ar stands for a host atom, it was also searched from farther off that site. That found a lower form or pair at about one site in five, as their records say. Other guests had that search only in a few roomy hosts. About 600 of the searched sites also had a wider search in VASP, which led to a still lower form or pair at about 4% of them, so some of the rest probably have one too.", "lab check": "This method passed its lab check on elemental metals. The main method differed from the measured residual resistivities of 67 solutes and vacancies, in 12 elemental metals, by 30% on average, where our limit for passing is 35%. The 6 vacancies were off by a factor of 1.6 on average (5 too high), and the 12 solutes in cobalt by a factor of 1.6 on average (11 too low). The worst was a magnetic solute, too low by a factor of 4.9 in r²SCAN, but within a quarter in three other functionals. The main method differed from 6 less certain values, among them Ru's only two, by a factor of 2.3 on average. We found no measurement for Rh, Ir or a compound.", "host": {"formula": "Nb", "structure": "bcc", "space group": "Im-3m (229)", "a, b and c in r²SCAN, Å": [3.304, 3.304, 3.304]}, "defects": [{"defect": "Ar bound to a vacancy on the Nb site", "the added resistivity in the dilute limit, in µΩ·cm per at.%, as a mean over directions": {"r²SCAN": 6.53, "PBEsol": 6.14, "RPBE": 6.45, "LAK": 7.22}, "the methods' range, as % of their mean": 16, "that resistivity from the small cell, in r²SCAN": {"relaxed": 6.47, "with the host's atoms left on their sites": 5.4}, "the relaxed defect, in r²SCAN": {"nearest atoms' distances from it, Å (and those of their sites in the perfect crystal)": ["4 Nb at 2.66 (2.54)", "1 Nb at 2.75 (2.65)", "4 Nb at 3.31 (3.28)"], "largest move of a host atom, Å": 0.12, "distance from the site's middle, Å": 0.66, "swelling of the crystal at a fixed number of sites, Å³, from the stress": 5.1, "Bader charge, e": -0.35}, "search": {"starts": 2, "of which ended in this form": 2}}], "series": ["The resistivity of Ar in place of an atom in conductors for wiring", "The resistivity of foreign atoms on the Nb site of Nb"], "structures, in r²SCAN": {"crystal": {"primitive vectors, Å": [[-1.6522, 1.6522, 1.6522], [1.6522, -1.6522, 1.6522], [1.6522, 1.6522, -1.6522]], "atoms, Å": ["Nb 0 0 0"], "supercell, in primitive vectors": [[6, 0, 0], [0, 6, 0], [0, 0, 6]]}, "Ar bound to a vacancy on the Nb site": {"place in the crystal, Å": [0.0, 0.0, 0.0], "nearest atoms, from there": ["Ar 0 0.657 0", "Nb -1.655 -1.677 1.655", "Nb 1.655 -1.677 1.655", "Nb 1.655 -1.677 -1.655", "Nb -1.655 -1.677 -1.655", "Nb 1.737 1.67 -1.737", "Nb -1.737 1.67 -1.737", "Nb -1.737 1.67 1.737", "Nb 1.737 1.67 1.737", "Nb 0 -3.362 0", "Nb 3.388 -0.021 0", "Nb -3.388 -0.021 0", "Nb 0 -0.021 3.388", "Nb 0 -0.021 -3.388", "Nb 0 3.41 0", "Nb 0 -3.299 3.293", "Nb 0 -3.299 -3.293", "Nb 3.293 -3.299 0", "Nb -3.293 -3.299 0", "Nb -3.305 -0.001 3.305", "Nb 3.305 -0.001 3.305", "Nb 3.305 -0.001 -3.305", "Nb -3.305 -0.001 -3.305", "Nb 0 3.299 -3.318", "Nb 3.318 3.299 0", "Nb -3.318 3.299 0", "Nb 0 3.299 3.318"]}}, "run_times": ["r²SCAN relaxation of the perfect crystal in our DFT code (1 atoms): 4 s on 8 vCPUs (AMD EPYC).", "r²SCAN relaxations from several starts, without symmetry, in our DFT code (64 atoms): 851 s on 16 vCPUs (Intel Xeon 6975P-C).", "r²SCAN search for lower electronic states in our DFT code (64 atoms): 651 s on 16 vCPUs (Intel Xeon 6975P-C).", "PBEsol stresses of the perfect crystal, for its volume, in our DFT code (1 atoms): 7 s on 8 vCPUs (AMD EPYC).", "PBEsol search for lower electronic states in our DFT code (64 atoms): 487 s on 16 vCPUs (Intel Xeon 6975P-C).", "RPBE stresses of the perfect crystal, for its volume, in our DFT code (1 atoms): 7 s on 8 vCPUs (AMD EPYC).", "RPBE search for lower electronic states in our DFT code (64 atoms): 428 s on 16 vCPUs (AMD EPYC 9755).", "r²SCAN relaxation in our DFT code (216 atoms): 521 s on 16 vCPUs (AMD EPYC).", "r²SCAN residual resistivity in our DFT code, 3 runs (64 to 216 atoms): 75 to 943 s each on 16 vCPUs (AMD EPYC, Intel Xeon 6975P-C).", "PBEsol residual resistivity in our DFT code (216 atoms): 1,171 s on 16 vCPUs (Intel Xeon).", "RPBE residual resistivity in our DFT code (216 atoms): 732 s on 16 vCPUs (Intel Xeon 6975P-C).", "LAK stresses of the perfect crystal, for its volume, in our DFT code (1 atoms): 10 s on 8 vCPUs (AMD EPYC).", "LAK residual resistivity in our DFT code, in which at least one calculation stopped for want of memory: 349 s on 16 vCPUs (AMD EPYC).", "LAK residual resistivity in our DFT code (216 atoms): 32 s on one H100.", "r²SCAN single point on the perfect supercell in our DFT code, 2 runs (64 to 216 atoms): 40 to 46 s each on 16 vCPUs (AMD EPYC, Intel Xeon).", "PBEsol single point on the perfect supercell in our DFT code (216 atoms): 44 s on 16 vCPUs (AMD EPYC).", "RPBE single point on the perfect supercell in our DFT code (216 atoms): 43 s on 16 vCPUs (AMD EPYC).", "r²SCAN stresses of the perfect crystal, for its volume, in our DFT code (1 atoms): 8 s on 8 vCPUs (AMD EPYC)."]}